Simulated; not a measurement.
{"material": "amorphous Si₆₁Ca₁₅Mg₁₃B₁₁ oxynitride with 45% N", "nominal_atomic_percent": {"B": 4.66, "Ca": 6.36, "Mg": 5.51, "N": 25.93, "O": 31.69, "Si": 25.86}, "how_its_cells_were_made": "The learned potential PET-MAD-S 1.6 cooled 6 melts of about 100 atoms (starting temperature 3600 to 4300 K) at 99 to 120 K/ps, with its pressure corrected to DFT's, to 45% of their starting temperature, and then to 300 K in a few ps. VASP, in r²SCAN+rVV10 without spin, then relaxed each glass's atoms and volume at 0 K. Springs kept the hot anions from pairing. So fast a quench leaves more disorder than a real glass has, and the composition may really crystallise or unmix.", "caution": "Some of these results are doubtful; see the notes after them.", "cells": 6, "density": {"method": "The volume that VASP's r²SCAN+rVV10 gave after the learned potential's quench.", "known_error": "It was 4% from the measured density (root mean square) in 45 oxide glasses and dense films.", "g_per_cm3": 2.69}, "thermal_conductivity": {"method": "Calculated by the harmonic theory of Allen and Feldman, in r²SCAN+rVV10 without spin, by our plane-wave PAW DFT code. That relaxed each cell's atoms again at its volume, to 0.003 eV/Å, and found its force constants by perturbation theory, at 500 eV and Γ. They were interpolated to 4×4×4 wavevectors, with the long-ranged forces of the Born charges. Those forces are left out in cell 1, where the filled and empty levels at that k-point, which may be a defect's, lie within 0.5 eV, and the levels there are smeared by 0.05 eV. A mode's diffusivity sums its couplings to the others by the heat flux, and we gave that sum's delta function a Gaussian's standard deviation of 1.5 to 1.6 meV, which is four spacings of the lower half of the modes. The modes have Bose–Einstein statistics, and the structure is frozen at every temperature. Anharmonicity, the long free paths of sound waves, any electrons' heat and a film's interfaces are left out.", "known_error": "It usually reads low, and it failed its check on films. For about 55 bulk oxide glasses at room temperature, it gave a median 0.8 of the measured value, and 0.65 to 1.1 for eight in ten. About a quarter of those were measured as diffusivities, which we multiplied by our own heat capacities. For 19 oxide and nitride films the median was 0.8 too, but that range was 0.5 to 1.6, and it predicted the changes between one laboratory's films no better than assuming none. In–Zn and In–Ga–Zn oxides read 0.45 to 0.75, and no oxide of Hf or Zr could be checked. Other temperatures are nearly unchecked, and the cold values can be much lower still, as Si₃N₄'s was at 100 K.", "numerical_tests": "In tests on three to fourteen oxide cells each, other k-points, a higher cutoff or HSE06 moved the value at 300 K by under 2%. Twice the atoms moved Al₂O₃'s by 2%, and SiO₂'s by −1 ± 8%. VASP's force constants, with our own sum, agreed within 3% in two cells.", "cautions": ["Some of these results are doubtful; see the notes after them."], "at_300_k_w_per_m_k": 0.959, "its_standard_error_over_the_cells": 0.02, "by_cell_at_300_k_w_per_m_k": {"1": 0.921, "2": 1.06, "3": 0.947, "4": 0.932, "5": 0.975, "6": 0.923}, "thermal_diffusivity_at_300_k_mm2_per_s": 0.477, "by_temperature_w_per_m_k": {"100 K": 0.44, "150 K": 0.641, "200 K": 0.783, "250 K": 0.885, "300 K": 0.959, "400 K": 1.06, "500 K": 1.11, "600 K": 1.15}, "notes_on_the_results": {"cautions": ["In cells 1 and 3, some interpolated modes away from Γ are imaginary, and are left out."]}}, "minimum_thermal_conductivity": {"method": "Cahill and Pohl's formula, for comparison, with the speeds of sound from Voigt's averages of VASP's r²SCAN+rVV10 elastic constants. For those a learned potential proposed how the ions follow a strain.", "known_error": "For about 75 oxides and nitrides, the value at 300 K was a median 1.0 times the measured one, and 0.7 to 1.6 for eight in ten. Such cells' Young's moduli average about a fifth under the measured ones, so the speeds are probably a tenth low.", "longitudinal_and_transverse_speeds_km_per_s": [7.25, 4.05], "at_300_k_w_per_m_k": 1.3, "at_high_temperature_w_per_m_k": 1.6}, "thermodynamics": {"method": "Our harmonic sums over the same r²SCAN+rVV10 modes of our DFT code, at constant volume.", "known_error": "They weren't checked against measurements. They leave out anharmonicity, expansion, the glass transition and the configurational entropy.", "heat_capacity_j_per_g_k": {"100 K": 0.246, "150 K": 0.406, "200 K": 0.541, "250 K": 0.654, "300 K": 0.747, "400 K": 0.885, "500 K": 0.976, "600 K": 1.04}, "vibrational_entropy_at_300_k_j_per_k_and_mole_of_atoms": 13.6, "zero_point_energy_mev_per_atom": 101.0}, "vibrations": {"method": "Our sums over the same harmonic r²SCAN+rVV10 modes and Allen–Feldman diffusivities of our DFT code, with the cells pooled. A participation ratio is 1 where all atoms share a mode's energy equally.", "known_error": "They weren't checked against measurements. In four cells of various glasses, VASP's wavenumbers agreed within about 5 cm⁻¹ (root mean square). So small a cell describes the lowest band poorly, and overstates a localised mode's participation ratio.", "columns": ["per cent of the modes", "their mean diffusivity in mm²/s", "per cent of the conductivity at 300 K", "their mean participation ratio at Γ", "per cent of the infrared intensity at Γ, by the Born charges of cells 2, 3, 4, 5 and 6"], "by_wavenumber_per_cm": {"0 to 100": [3.7, 1.038, 13.0, 0.25, 0.4], "100 to 200": [12.2, 0.663, 26.6, 0.34, 1.7], "200 to 300": [13.6, 0.55, 22.8, 0.42, 3.2], "300 to 400": [12.9, 0.457, 16.1, 0.45, 4.8], "400 to 500": [11.8, 0.376, 10.5, 0.44, 8.0], "500 to 600": [8.5, 0.283, 4.8, 0.34, 5.7], "600 to 700": [6.4, 0.205, 2.1, 0.28, 4.9], "700 to 800": [6.5, 0.167, 1.4, 0.23, 8.2], "800 to 900": [6.5, 0.142, 0.9, 0.18, 17.3], "900 to 1000": [6.8, 0.182, 0.9, 0.16, 17.7], "1000 to 1100": [5.3, 0.179, 0.5, 0.13, 11.0], "1100 to 1200": [3.0, 0.134, 0.2, 0.07, 6.2], "1200 to 1300": [1.4, 0.059, 0.0, 0.04, 1.9], "1300 to 1400": [0.7, 0.04, 0.0, 0.02, 2.9], "1400 to 1500": [0.3, 0.061, 0.0, 0.03, 1.5], "1500 to 1600": [0.1, 0.0, 0.0, 0.02, 0.0], "1700 to 1800": [0.1, 0.0, 0.0, 0.02, 0.5], "1800 to 1900": [0.3, 0.063, 0.0, 0.02, 2.6], "1900 to 2000": [0.2, 0.092, 0.0, 0.02, 1.5]}}, "dielectric_response": {"method": "Perturbation theory in r²SCAN+rVV10 by our DFT code, on a shifted 2×2×2 mesh, with the ions' part from the harmonic modes at Γ. One soft mode can dominate that part in a cell, so these are medians over cells 2, 3, 4, 5 and 6.", "known_error": "These weren't themselves checked against measurements. In 356 oxide cells both constants were a median 2% above those of a method in VASP, whose static constant erred by about 25% against measured oxides. That one was 1.6 to 1.8 times too high for five of nine films with much La or Zr, and only 0.4 to 0.6 of the four highest measured constants, those of Nb₂O₅, SrTa₂O₆, LaLuO₃ and a bismuth borate.", "electronic_dielectric_constant": 3.1, "static_dielectric_constant": 7.89, "mean_born_charges_e": {"B": 1.87, "Ca": 2.41, "Mg": 2.05, "N": -2.17, "O": -1.87, "Si": 3.11}}, "notes_on_the_results": {"caution": ["In these cells, as last relaxed in r²SCAN+rVV10 by our DFT code, boron has only two neighbours within 2 Å at 10 of 28 sites. The learned potential's fast quench often leaves such atoms, which a real glass needn't have. In r²SCAN+rVV10, cells with them typically have a harmonic mode at 1,800 to 2,100 cm⁻¹, which cells without them lack."]}, "run_times": ["r²SCAN+rVV10 relaxation, perturbation theory and Allen–Feldman sums in our DFT code (97 atoms): 296 s on 16 vCPUs (AMD EPYC).", "r²SCAN+rVV10 relaxation, perturbation theory with a field and Allen–Feldman sums in our DFT code, 5 runs (97 to 104 atoms): 361 to 464 s each on 16 vCPUs (AMD EPYC, Intel Xeon)."]}